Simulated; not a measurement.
{"formula": "HoMoC2", "space_group": "Pnma", "property": "electric field gradients and quadrupole couplings", "method": {"name": "r²SCAN", "program": "our DFT code", "known_error": "In our tests on 74 crystals, 83 quadrupole couplings of various elements lay typically 10% from the measured ones, and within 25% four times in five, though small ones can be far off."}, "notes": ["The gradients are for atoms at rest. Vzz is the tensor's principal value of largest size. A coupling is the size of eQVzz/h, for the isotope's tabulated quadrupole moment Q (Stone, IAEA, INDC(NDS)-0833, 2021). A site's number counts its element's sites in the structure's order.", "In our tests on five metals of lanthanides with 4f in the core, each relaxed in both codes, our DFT code's and VASP's gradients at atoms other than the lanthanide and Pt differed by up to a quarter, and small ones and their asymmetries by more.", "Any hyperfine field from the 4f moments of Ho is left out.", "The remaining notes are on the crystal's structure and ground state.", "Ho is calculated as trivalent, with its 4f electrons held in the core, so their moment and levels are left out. Its PAW file is pslibrary's, regenerated with an added f projector that was set by agreement with VASP."], "caution": "Some of these results are doubtful; see the notes after them.", "values": {"sites": {"Ho": {"Vzz_1e21_V_per_m2": null}, "Mo": {"Vzz_1e21_V_per_m2": 7.11, "asymmetry": 0.74, "Vzz_axis": "along b", "isotope": "95Mo", "quadrupole_coupling_size_MHz": 3.78, "highest_NQR_line_MHz": 1.05}, "C1": {"Vzz_1e21_V_per_m2": -1.74, "asymmetry": 0.23}, "C2": {"Vzz_1e21_V_per_m2": 1.13, "asymmetry": 0.32}}}, "structure": {"cell": {"a": 5.679, "b": 3.366, "c": 10.731}, "sites": [["Ho", "4c", 0.0872, 0.25, 0.1377], ["Mo", "4c", 0.4001, 0.25, 0.8898], ["C", "4c", 0.1576, 0.25, 0.7528], ["C", "4c", 0.2243, 0.25, 0.4838]], "relaxed_in": "r²SCAN", "starting_structure": "a calculated one from the Materials Project"}, "ground_state": {"method": "r²SCAN", "program": "our DFT code", "energy_above_hull_meV_per_atom": 21, "magnetic_order_without_4f_moments": "none"}, "notes_on_the_results": {"notes": ["In 10²¹ V/m², Vzz comes out as −2.59 (asymmetry 0.48) at Ho. That isn't given as a value, since the 4f electrons are frozen as a round shell, which leaves out their own gradient.", "By Löwdin's projections, Mo's d orbitals hold 4.87 electrons, and dxy + dx²−y² − (dxz + dyz)/2 − dz² is −0.03, with z along the axis of Vzz. These counts move charge from anions to cations, so they compare only between sites with like neighbours, and to about 0.03 electron. A positive imbalance makes Vzz more positive, but uneven p orbitals, which aren't counted, often outweigh it.", "At C1 and C2, a coarser mesh of k-points may change the gradient by up to a quarter, or by 0.04 × 10²¹ V/m² where it is small."]}, "run_times": {"this_property": ["Our DFT code, r²SCAN single point with electric field gradients, 2 runs (16 atoms): 8 s (448 k-points) and 15 s (896 k-points) on 16 vCPUs (AMD EPYC).", "Our DFT code, r²SCAN single point (16 atoms, 448 k-points): 13 s on 16 vCPUs (AMD EPYC).", "Together these used 9.6 vCPU-minutes."]}}